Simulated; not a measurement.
{"film": "Cu", "face": "Cu(111)", "precursor": "Cu(P(CH3)3)(acac)", "co_reactants": ["HCOOH"], "abbreviations": {"Hacac": "acetylacetone (enol), C5H8O2", "acac": "acetylacetonate, C5H7O2"}, "about": "A calculated cycle of thermal atomic layer deposition (ALD), in growth on one face of the film itself, so it says nothing of nucleation on another material. Its values are calculated, and use a measurement only where they say so. The precursor and the process may never have been tried, and volatility wasn't calculated. * marks an adsorbed species, (g) a gas and (s) a solid. Formulas show which atoms are joined, and no multiple bonds.", "caveat": "In rev-vdW-DF2's tests of this slab with Cl, CO and an adatom, a finer k-mesh than the energies' moved an energy of adsorption by up to 0.02 eV (1.4%), a wider cell (where the site was the same) by 0.03 eV (2.2%), and more held layers by 0.04 eV (3.0%), where the percentages are of those energies' mean size.", "series": ["Thermal ALD on Cu(111) with HCOOH, in which the metal's precursor changes", "Thermal ALD on Cu(111) from Cu(P(CH3)3)(acac), in which the co-reactant changes", "Thermal ALD from Cu(P(CH3)3)(acac) and HCOOH, in which the film or its face changes"], "conditions": "Cu(P(CH3)3)(acac) at 10 Pa for 2 s, then HCOOH at 100 Pa for 10 s, each followed by 5 s in vacuum.", "method": {"slab": "The slab was cut from the crystal at rev-vdW-DF2's lattice (a = 3.608 Å), and is 6.2 Å thick, with its lowest 50% of atoms held.", "dft": "Plane-wave PAW DFT in our DFT code. Each adsorbed fragment and each step was calculated alone on a slab about 11 to 14 Å wide. Learned potentials proposed poses and paths, and rev-vdW-DF2 gave the structures and the adsorbates' harmonic vibrations. r²SCAN+rVV10, optB88-vdW and RPBE are single points on those. optB88-vdW is close kin to rev-vdW-DF2, so their agreement shows little. RPBE has no dispersion, and can leave a molecule unbound on those structures, which acts as a false barrier to its landing, so its kinetics means little for bulky precursors.", "network": "The steps were listed by rule: the loss of each ligand, the scissions of small fragments, chosen transfers of H and of ligands, and the ways to volatile products. A step outside that list may be faster. A metal complex or silane that any of our cycles doses is taken only in the pose in which it lands, even where a step makes it on the face. Some have a form that is lower by 0.2 to about 2 eV, so such a step can be far too slow. A larger ligand breaks down only by the one or two routes that a rough search with the learned potential PET-MAD found easiest, and takes H in one order. That choice matters: for one Ru precursor, adding other cycles' carbon fragments cut the growth 7 to 600 times, and the precursor's own deposition thousands of times.", "rates": "Harmonic transition-state theory, on the adsorbates' own modes less a saddle's lowest, with those under 50 cm⁻¹ raised to that, and ideal gases with their full entropy. There's no tunnelling, and equivalent paths count once. Diffusion and a molecule's landing in its adsorbed state are assumed to have no barrier. An atom joins or leaves a solid, with no barrier, as a bare adatom. On a flat face a lone one usually lies well above the solid, so the last ligand may leave more easily at a real step or island. A metal atom can also do so with one of the face's O, as at a kink, and in a further run with one halogen. Either can give etching, which may or may not be real. Where DFT's layers of a compound film's own elements, or of Al or Zn, gather into islands, atoms also pass straight between those and the solids, which can speed etching as well as growth, though a step's values are a lone adatom's. Other atoms first have to leave theirs.", "simulation": "Our own mean-field rate equations, with 15 sites a nm² and nothing fitted to measurements, ran from the clean face for up to 100 cycles. Residues can go on building up for thousands, so even a growth that isn't marked as still changing may later fall, or stop. By-products never return, one with a metal, Si or B but no C or H leaves no faster than its vapour pressure in that functional allows (where it isn't also a reactant, and the calculated solids and 100 Pa of O2 can make it up; RPBE's is often many powers of ten above the others', and can give false etching), and the face keeps its structure. In a cycle, residues stay on top and block the face, and a solid that their chemical potentials favour is only noted. The precursor was also run by itself, on the steps that all its cycles on this face share, and once more with its metal's carbides, nitrides, oxides and phosphides free to grow and one atomic layer of the film within reach. Any carbon of its own can also become graphite, with no barrier, in a third such run, and in no other. In those three its own O, and its N except on a nitride, are crowded as its other fragments are. No other solid has a surface of its own, so the model can miss the growth of an oxide that ends a real window. The cycles ended sooner only where they repeated exactly, or were very slow to integrate. Any others are marked as still changing if their deposit varied by over 5% plus 0.005 atoms a nm² in the last 30, unless they swing. A swing's mean can depend on the time steps. Bare foreign adatoms that are under 1e-20 a site name no solid, unless the face also holds islands of them, or bare carbon chains.", "crowding": "A fragment's binding weakens as in DFT's layers of it, or of one with the same two or more atoms other than H, and steeply beyond the densest, which a small cell can make too sharp for a large ligand. Any other, and NH3, is raised by the layer's spreading pressure times its van der Waals footprint, and if it's volatile by at most its binding. Any attraction in DFT's layers is left out, unless single atoms gather into islands. A gas with a calculated vapour pressure counts as volatile above 1e-4 Pa, a sharp switch that can itself start or stop the growth. Only this cycle's own layers lend their curves, so another cycle on this face may crowd the same fragment differently. A molecule that may lie on top of the layer takes almost no room, so one that evaporates slowly can pile up past a layer. A metal complex's saddle is raised as its reactants are, and any other by the mean of its two sides. There are no hydrogen bonds between unlike species, so NH3 and H2O are hindered too much. In 5678 of our rev-vdW-DF2 calculations of a fragment or a saddle in a layer of another, made after this rule was chosen, the mean rise was 0.52 eV, and 0.80 eV by this rule, whose mean error was 0.50 eV (77% of the rises' mean size). 40% of those layers were of O, CO, Cl or F, and 75% on pure metals. A full layer can jam, since a step's products need their whole size in it, which can give a false lack of growth. Growth can be very sensitive to those sizes: making one residue 7% smaller cut one cycle's a hundredfold, and giving fragments that differ only in H their own sizes, in place of one, moved some onsets by over 200 K, in several functionals alike. The model also assumes that H crowds only H, that bare metal atoms crowd only each other, that a co-reactant's own O, N, halogen, Si, B, Al or Zn species crowd only each other (but for O beside a halide or oxide precursor), and that all the rest crowd each other. In DFT's layers those groups do crowd each other. The assumption stands in for a real layer's defects and for reactions on top of it, so the groups' amounts can add up to more than a real face holds. One further run has a single group. Where a layer was calculated in two cells, and its lone fragment binds more strongly in the wider one than in the narrower, that gain is left out, as is any smaller repulsion."}, "checks_against_measurements": ["This model missed our pass mark against published processes (70% of each outcome right, and temperatures within 50 K, better than guessing their median and 75% in order). So did an earlier version, whose cases guided its changes. It ran at its own doses, on flat faces, and is fitted to no case, but wasn't built blind to any. Growth counted, self-limited or not, at any temperature that the paper tried, unless one foreign solid stayed favoured. The figures are rev-vdW-DF2's. Its new cases are too few for a pass. Of 6 processes that grew the metal, it grew it in 3, but all of those are just old cases with one more dose. In 6 that grew an oxide or a nitride, it grew no metal, but nothing else either. For 7 precursors, its temperatures of decomposition were a mean 219 K from the published ones (42% of the absolute temperature; +162 K with its sign), or 120 K (23%; +40 K) if their carbon can become graphite, against 85 K for guessing their median. Many of the published ones are only upper bounds, and one is disputed. On the old cases, which are no test of the changes, it grew the metal in 19 of the 24 that did (RPBE in 4, and rev-vdW-DF2 in 2 if every adsorbate crowds every other), and wrongly in 3 of the 11 that didn't. It was off by 78 K (16%; +58 K) in 18 lowest reported temperatures of growth, against 47 K for guessing, and by 267 K (50%; +255 K) in 8 of decomposition, or 126 K (24%; +37 K) with graphite, against 86 K. Temperatures outside 50 to 650 °C count as those ends, and without graphite 9 of the 15 precursors didn't decompose below 650 °C. Most of the processes that grew the metal burn the ligands of Ru, Rh or Ir, and none confirms the model's growth from a chloride, or of a silicide or an aluminide.", "The model also missed our pass mark on published processes for Co, Cu, Ni, Pt, W and four nitrides, with no silicide or aluminide among them. They were listed beforehand, but the model was then changed after runs on closely related cycles, and a few weren't calculated. In rev-vdW-DF2 it grew the metal in 13 of 15 that did (7 if every adsorbate crowds every other, and 4 in RPBE), though two of those were only a Cu precursor's own decomposition. The count stayed at 13 until more of nitrogen's steps were added, which made it 14, but that came after these results had been seen, so the gain is no test. It grew the metal in just 2 of 12 more that had been set aside as poorer tests. It grew a conducting nitride in 2 of 10 that did, and only from 450 °C. Of 28 that gave an oxide, another nitride or nothing, it wrongly grew the conductor in 11 (4 with that crowding), and nothing in 14. With O₂ or O₃ as the only co-reactant, all 12 processes of Co, Cu, Ni and W really gave oxides, but it gave the metal in 7. It was off by a mean 122 K (23% of the absolute temperature; +89 K with its sign) in 11 lowest reported temperatures of growth, most of all on the nitrides, against 79 K for guessing their median. In 11 temperatures of decomposition, many only bounds and none on Cu or Ni, it was off by 264 K (51%; +264 K), or 135 K (26%; +84 K) with graphite, against 66 K. Those figures count as 650 °C the 2 that didn't grow below that, and the 7 that didn't decompose (1 with graphite).", "Against the tabulated enthalpies of 26 whole reactions of 12 precursors (halides, carbonyls and RuO₄), for each molecule of precursor, the mean absolute error was 1.57 eV (47% of the mean size) in rev-vdW-DF2, 1.59 (47%) in r²SCAN+rVV10, 1.94 (57%) in optB88-vdW and 1.76 (52%) in RPBE. Every one was too far uphill in every method, so the methods' spread doesn't show this error. VASP repeated three of them in all but RPBE, and was a further 0.05 to 0.36 eV uphill (2% to 13% of the error). In rev-vdW-DF2, 93 differences between them of over 0.3 eV (5.1 on average) were 15% off, and 95% had the right sign. So rev-vdW-DF2 missed our pass mark (0.5 eV and 15%). For 3 that burn two precursors' ligands, the mean absolute error was 5.53 eV (8.9% of the mean size) in rev-vdW-DF2, 4.46 (7.1%) in r²SCAN+rVV10, 5.67 (9.1%) in optB88-vdW and 4.88 (7.8%) in RPBE. So rev-vdW-DF2 missed our pass mark (the same).", "Against 15 barriers of small molecules on Ru, Rh, Ir and NiAl, derived from measurements (three are those of functionals that match molecular beams, one of them RPBE), the mean absolute error was 0.41 eV (46% of the mean size) in rev-vdW-DF2, 0.50 (55%) in r²SCAN+rVV10, 0.35 (39%) in optB88-vdW and 0.16 (18%) in RPBE. On average rev-vdW-DF2 put the 7 from the gas 0.56 eV (77%) too low, the 5 splittings on the surface 0.29 eV (31%) too low and the 3 recombinations 0.28 eV (22%) too high. In rev-vdW-DF2, 29 differences between them of over 0.2 eV (0.87 on average) were 58% off, and 86% had the right sign. So rev-vdW-DF2 missed our pass mark (0.2 eV and 25%, with differences under 50% off and 85% right in sign). RPBE met it. Trends between faces are barely tested. No measured case had a halogen, a precursor or a large ligand, or was on Mo or a silicide.", "Against 9 binding energies of H, O and small molecules on Ru, Rh and Ir, derived from measurements, the mean absolute error was 0.33 eV (29% of the mean size) in rev-vdW-DF2, 0.49 (43%) in r²SCAN+rVV10, 0.33 (29%) in optB88-vdW and 0.29 (25%) in RPBE. In rev-vdW-DF2, all of them were too strong. RPBE's error is mostly that of NH₃ and two alkanes, which it binds too weakly or not at all. In rev-vdW-DF2, 7 differences between them of over 0.2 eV (0.61 on average) were 25% off, and 100% had the right sign. So rev-vdW-DF2 missed our pass mark (0.2 eV and 25%, with differences under 50% off and 85% right in sign). Trends between faces are barely tested. No measured case had a halogen, a precursor or a large ligand, or was on Mo or a compound."], "this_network": {"fragments": 69, "steps": {"with a saddle": 103, "with no saddle on their lowest proposed path": 1, "with an estimated top": 2}, "layers": 14}, "how_steps_are_given": "Each functional's list is the reaction energy and the barrier (electronic, in eV), and log10 of the rate constant per second at 200, 300 and 400 °C. All are for the bare face, and count from reactants that lie apart, so crowding changes them. A rate is the constant times each reactant's coverage, and a landing's is for one site at its dose's pressure. The bonds and the prefactor are rev-vdW-DF2's, and the prefactor goes with the electronic barrier at 300 °C. The lists of fastest steps rank only scissions, chosen transfers and desorption, and not additions or most other reverse steps, which may be faster.", "cycle": {"simulation": "rev-vdW-DF2's at 50 °C", "outcome": "unlimited growth", "its last cycle's balance for each Cu atom, to two figures, without traces but with side reactions, which an endless supply of gas can make huge": "2 Cu(P(CH3)3)(acac)(g) → Cu(s) + Cu(acac)2(g) + 2 P(CH3)3(g)", "route": "One closed route along that cycle's net flows, for one unit of Cu. Others run beside it, so its net reaction needn't be the balance. On balance this route takes up no HCOOH.", "net": {"reaction": "2 Cu(P(CH3)3)(acac)(g) → Cu(s) + Cu(acac)2(g) + 2 P(CH3)3(g)", "electronic energy, and free energy at 200, 300 and 400 °C with each gas at 1 bar, in eV": {"rev-vdW-DF2": [0.54, -0.07, -0.18, -0.28], "r²SCAN+rVV10": [0.28, -0.33, -0.44, -0.55], "optB88-vdW": [0.55, -0.06, -0.17, -0.28], "RPBE": [0.63, 0.02, -0.09, -0.19]}, "agreement": "The functionals agree on the sign at 300 °C, where they differ by up to 0.35 eV, or 159% of its mean size.", "by_other_methods": {"about": "Enthalpy at 298 K, partly from measurement. The gases and the solid's free atoms are in each method, in Gaussians, with rev-vdW-DF2's vibrations. The atoms condense by their elements' measured enthalpies of sublimation (CRC Handbook, 2000), and a compound forms from its elements in rev-vdW-DF2. It has no spin–orbit coupling, whose lowering of a heavy atom would put deposition further downhill. No rate or simulation uses it. Against the tabulated enthalpies of 12 reductions of gaseous halides and oxides by H₂, the mean absolute error was 0.46 eV (20% of the mean size) in ωB97M-V, 0.55 (23%) in ωB97M(2) and 0.35 (15%) in CCSD(T). So ωB97M-V missed our pass mark (0.5 eV and 15%). On the 26 reactions by which the slabs' methods were checked, the mean absolute error was 0.72 eV (21% of the mean size) in ωB97M-V, 0.85 (25%) in ωB97M(2) and 0.32 (9.4%) in CCSD(T). On the 3 that burn ligands, the mean absolute error was 1.68 eV (2.7% of the mean size) in ωB97M-V, 1.68 (2.7%) in ωB97M(2) and 0.32 (2.1%) in CCSD(T) (on the 1 that gave a value). No scored case had Rh or Ir.", "enthalpy_at_25_°C_eV": {"ωB97M-V": 0.35, "ωB97M(2)": 1.18}}}, "doses": [{"dose": "Cu(P(CH3)3)(acac)", "sum": "2 Cu(P(CH3)3)(acac)(g) → Cu(s) + Cu(acac)2(g) + 2 P(CH3)3(g)", "steps": [{"step": "Cu(P(CH3)3)(acac)(g) → Cu(P(CH3)3)(acac)*", "times": "2", "rev-vdW-DF2": [-1.8, 0.0, 3.7, 3.7, 3.6], "r²SCAN+rVV10": [-2.34, 0.0, 3.7, 3.7, 3.6], "optB88-vdW": [-2.01, 0.0, 3.7, 3.7, 3.6], "RPBE": [0.26, 0.26, -4.7, -4.1, -3.6]}, {"step": "Cu(P(CH3)3)(acac)* → Cu(acac)* + P(CH3)3*", "times": "2", "rev-vdW-DF2": [-0.07, 0.37, 8.0, 8.7, 9.2], "r²SCAN+rVV10": [-0.1, 0.32, 8.6, 9.2, 9.6], "optB88-vdW": [0.0, 0.39, 7.8, 8.6, 9.1], "RPBE": [-0.36, 0.61, 5.4, 6.6, 7.4], "bonds_at_the_saddle": "Cu–P 2.53 Å", "log10_prefactor": 12.0}, {"step": "Cu(acac)* → Cu* + acac*", "rev-vdW-DF2": [0.57, 0.67, 5.7, 7.0, 7.8], "r²SCAN+rVV10": [0.52, 0.65, 5.9, 7.1, 7.9], "optB88-vdW": [0.53, 0.62, 6.3, 7.4, 8.2], "RPBE": [0.96, 1.08, 1.3, 3.3, 4.7], "bonds_at_the_saddle": "Cu–O 2.54 Å", "log10_prefactor": 12.8}, {"step": "Cu(acac)* + acac* → Cu(acac)2*", "rev-vdW-DF2": [0.04, 0.14, 10.9, 11.1, 11.3], "r²SCAN+rVV10": [0.05, 0.14, 10.8, 11.1, 11.3], "optB88-vdW": [-0.02, 0.09, 11.4, 11.6, 11.7], "RPBE": [0.54, 0.54, 7.2, 8.2, 9.0], "bonds_at_the_saddle": "Cu–O 2.41 Å", "log10_prefactor": 12.4}, {"step": "Cu(acac)2* → Cu(acac)2(g)", "rev-vdW-DF2": [1.55, 1.55, 1.6, 4.4, 6.4], "r²SCAN+rVV10": [2.0, 2.0, -3.2, 0.4, 2.9], "optB88-vdW": [1.8, 1.8, -1.0, 2.2, 4.5], "RPBE": [-0.94, 0.0, 13.0, 13.1, 13.1], "log10_prefactor": 18.0}, {"step": "P(CH3)3* → P(CH3)3(g)", "times": "2", "rev-vdW-DF2": [1.46, 1.46, 1.7, 4.2, 6.0], "r²SCAN+rVV10": [1.77, 1.77, -1.5, 1.5, 3.7], "optB88-vdW": [1.51, 1.51, 1.2, 3.8, 5.6], "RPBE": [0.48, 0.48, 12.2, 12.8, 13.1], "log10_prefactor": 17.1}, {"step": "Cu* → Cu(s)", "reaction_energy_eV": {"rev-vdW-DF2": -0.81, "r²SCAN+rVV10": -0.97, "optB88-vdW": -0.76, "RPBE": -0.7}}]}]}, "competing_reactions": {"fastest_steps_of_each_reactant_and_ligand": {"Cu(P(CH3)3)(acac)*": [{"step": "Cu(P(CH3)3)(acac)* → Cu(P(CH3)3)* + acac*", "rev-vdW-DF2": [0.33, 0.37, 9.1, 9.7, 10.2], "r²SCAN+rVV10": [0.28, 0.33, 9.5, 10.1, 10.5], "optB88-vdW": [0.36, 0.37, 9.0, 9.7, 10.2], "RPBE": [0.06, 0.37, 9.0, 9.7, 10.2], "bonds_at_the_saddle": "Cu–O 2.34 Å", "log10_prefactor": 13.0}, {"step": "Cu(P(CH3)3)(acac)* → Cu(acac)* + P(CH3)3*", "values": "as above"}, {"step": "Cu(P(CH3)3)(acac)* + H* → Cu(P(CH3)3)* + Hacac*", "note": "Its top isn't a converged saddle, but is held where a learned potential's was.", "rev-vdW-DF2": [0.24, 0.9, 4.6, 6.2, 7.4], "r²SCAN+rVV10": [0.56, 1.08, 2.7, 4.6, 6.0], "optB88-vdW": [0.27, 0.95, 4.1, 5.8, 7.0], "RPBE": [-0.36, 0.87, 4.9, 6.5, 7.6], "log10_prefactor": 14.2}, {"step": "Cu(P(CH3)3)(acac)* → Cu(P(CH3)3)(acac)(g)", "rev-vdW-DF2": [1.8, 1.8, -0.5, 2.7, 4.9], "r²SCAN+rVV10": [2.34, 2.34, -6.2, -2.0, 1.0], "optB88-vdW": [2.01, 2.01, -2.7, 0.9, 3.4], "RPBE": [-0.26, 0.0, 13.0, 13.1, 13.1], "log10_prefactor": 18.6}], "HCOOH*": [{"step": "HCOOH* → HCOOH(g)", "rev-vdW-DF2": [0.42, 0.42, 11.9, 12.5, 12.9], "r²SCAN+rVV10": [0.62, 0.62, 9.8, 10.8, 11.5], "optB88-vdW": [0.47, 0.47, 11.4, 12.1, 12.6], "RPBE": [-0.11, 0.0, 13.0, 13.1, 13.1], "log10_prefactor": 16.2}, {"step": "acac* + HCOOH* → Hacac* + HCOO*", "note": "Its lowest proposed path had no saddle. Any further barrier is the height of a pose on that path over the lowest one.", "rev-vdW-DF2": [-0.46, 0.01, 11.4, 11.2, 11.0], "r²SCAN+rVV10": [-0.34, 0.0, 12.6, 12.2, 11.9], "optB88-vdW": [-0.48, 0.04, 11.0, 10.9, 10.8], "RPBE": [-0.57, 0.68, 4.2, 5.2, 6.0], "log10_prefactor": 11.2}, {"step": "HCOOH* → HCOO* + H*", "rev-vdW-DF2": [-0.37, 0.62, 8.1, 9.0, 9.6], "r²SCAN+rVV10": [-0.61, 0.58, 8.5, 9.3, 9.8], "optB88-vdW": [-0.38, 0.63, 8.0, 8.9, 9.5], "RPBE": [-0.16, 0.73, 6.9, 8.0, 8.7], "bonds_at_the_saddle": "O–H 1.53 Å", "log10_prefactor": 14.4}], "acac*": [{"step": "acac* + HCOOH* → Hacac* + HCOO*", "values": "as above"}, {"step": "acac* → CH3C(O)CHC(CH2)O* + H*", "rev-vdW-DF2": [0.44, 1.16, 1.4, 3.2, 4.5], "r²SCAN+rVV10": [0.18, 1.05, 2.5, 4.1, 5.3], "optB88-vdW": [0.57, 1.29, -0.1, 2.0, 3.5], "RPBE": [0.95, 1.57, -3.0, -0.4, 1.4], "bonds_at_the_saddle": "C–H 1.68 Å", "log10_prefactor": 13.4}, {"step": "acac* → CH3C(CH)O* + CH3CO*", "rev-vdW-DF2": [1.1, 1.28, -0.8, 1.4, 3.1], "r²SCAN+rVV10": [1.03, 1.26, -0.6, 1.6, 3.2], "optB88-vdW": [1.2, 1.38, -1.9, 0.6, 2.3], "RPBE": [1.09, 1.5, -3.2, -0.5, 1.4], "bonds_at_the_saddle": "C–C 2.19 Å", "log10_prefactor": 12.7}], "P(CH3)3*": [{"step": "P(CH3)3* → P(CH3)3(g)", "values": "as above"}, {"step": "P(CH3)3* → P(CH3)2* + CH3*", "rev-vdW-DF2": [0.85, 1.66, -4.4, -1.4, 0.7], "r²SCAN+rVV10": [0.63, 1.66, -4.4, -1.4, 0.8], "optB88-vdW": [0.95, 1.71, -4.9, -1.8, 0.4], "RPBE": [1.01, 1.84, -6.2, -2.9, -0.5], "bonds_at_the_saddle": "C–P 2.58 Å", "log10_prefactor": 13.3}]}, "the_precursor_alone": {"about": "One dose and purge of the precursor on the clean face at 400 °C, in rev-vdW-DF2's simulation.", "gases_given_off_less_taken_up_per_nm2": {"Cu(P(CH3)3)(acac)(g)": -88, "P(CH3)3(g)": 88, "Cu(acac)2(g)": 38, "CH2CO(g)": 6.7, "Hacac(g)": 5.1, "H2O(g)": 2.6, "CH3CCH(g)": 2.4}, "left_on_each_nm2": {"CH3C(C)O*": 2.9, "CH2CC*": 1.2, "O*": 1.1, "CH3CC*": 0.084, "CH3C(CH)O*": 0.054}, "one_of_its_routes": "Cu(P(CH3)3)(acac)(g) → 1/2 Cu(s) + 1/2 Cu(acac)2(g) + P(CH3)3(g)", "steps": [{"step": "Cu(P(CH3)3)(acac)(g) → Cu(P(CH3)3)(acac)*", "values": "as above"}, {"step": "Cu(P(CH3)3)(acac)* → Cu(acac)* + P(CH3)3*", "values": "as above"}, {"step": "Cu(acac)* → Cu* + acac*", "times": "1/2", "values": "as above"}, {"step": "Cu(acac)* + acac* → Cu(acac)2*", "times": "1/2", "values": "as above"}, {"step": "Cu(acac)2* → Cu(acac)2(g)", "times": "1/2", "values": "as above"}, {"step": "P(CH3)3* → P(CH3)3(g)", "values": "as above"}, {"step": "Cu* → Cu(s)", "times": "1/2", "values": "as above"}]}, "by_thermodynamics": {"about": "Each reactant's most favourable overall reaction by itself or with the film, whatever its rate, among the calculated solids and this network's gases, by rev-vdW-DF2's free energy at 300 °C.", "Cu(P(CH3)3)(acac)": {"reaction": "2 Cu(s) + Cu(P(CH3)3)(acac)(g) → Cu3P(s) + 3 C(s) + CO2(g) + 4 CH4(g)", "electronic energy, and free energy at 200, 300 and 400 °C with each gas at 1 bar, in eV": {"rev-vdW-DF2": [-2.34, -4.97, -5.47, -5.94], "r²SCAN+rVV10": [-2.42, -5.05, -5.55, -6.03], "optB88-vdW": [-2.23, -4.86, -5.36, -5.83], "RPBE": [-2.19, -4.82, -5.31, -5.79]}, "agreement": "The functionals agree on the sign at 300 °C, where they differ by up to 0.24 eV, or 4% of its mean size."}, "HCOOH": {"reaction": "HCOOH(g) → 3/4 CO2(g) + 1/4 CH4(g) + 1/2 H2O(g)", "electronic energy, and free energy at 200, 300 and 400 °C with each gas at 1 bar, in eV": {"rev-vdW-DF2": [-0.48, -0.78, -0.84, -0.9], "r²SCAN+rVV10": [-0.51, -0.81, -0.87, -0.93], "optB88-vdW": [-0.5, -0.8, -0.86, -0.92], "RPBE": [-0.62, -0.92, -0.98, -1.04]}, "agreement": "The functionals agree on the sign at 300 °C, where they differ by up to 0.14 eV, or 16% of its mean size."}}, "decomposition_in_the_gas": {"method": "Single points in Gaussian bases in our DFT code, on PBE0-D3(BJ) structures, for the single steps that a search with the learned potential OrbMol-v2 found likeliest. Saddles have transition-state theory's rates, and bonds that break without one a ceiling, from rejoining at every collision. The rates are for 10 Pa of the vapour in 100 Pa of N2, and are forward ones alone, so less is lost where the products rejoin. Surfaces, chains and routes of several steps aren't counted, and can be far faster. Against 5 measured rates of silanes' and aluminium alkyls' eliminations at high pressure, the rates were off by a mean factor of 18.1 in ωB97M-V, 19.8 in PBE0-D3(BJ) and 86.0 in r²SCAN-D4. As free-energy barriers, in ωB97M-V, 8 differences between them of over 0.2 eV (0.68 on average) were 29% off, and 100% had the right sign. So ωB97M-V missed our pass mark (tenfold, with differences under 50% off and 85% right in sign). No transition metal's rate was checked, nor the slowing at low pressure. These rates aren't in the simulation.", "Cu(P(CH3)3)(acac)": {"fastest_at_400_°C": "Cu(P(CH3)3)(acac) → Cu(acac) + P(CH3)3", "log10 of a ceiling on the calculated channels' forward rate per second at 200, 300 and 400 °C": {"ωB97M-V": [-0.7, 2.6, 4.8], "PBE0-D3(BJ)": [-2.0, 1.4, 3.9], "r²SCAN-D4": [-4.5, -0.6, 2.1], "ωB97M(2)": [-3.0, 0.6, 3.1], "CCSD(T)": [-1.6, 1.8, 4.1]}}, "HCOOH": {"fastest_at_400_°C": "HCOOH → H2O + CO", "log10 of the calculated channels' forward rate per second at 200, 300 and 400 °C": {"ωB97M-V": [-18.4, -13.1, -9.4], "PBE0-D3(BJ)": [-18.0, -12.8, -9.1], "r²SCAN-D4": [-16.7, -11.7, -8.2], "ωB97M(2)": [-18.3, -13.0, -9.3], "CCSD(T)": [-18.4, -13.1, -9.3]}}}}, "simulated_growth": {"about": "Simulated every 25 °C. Growth is the metal's atoms a nm² in the last cycle, and counts from 0.15. It's unlimited, as in chemical vapour deposition, if it's over 30 or if a dose of the precursor by itself still deposits over a quarter as much after 200 to 1,900 s of it, on the shared steps, which lack any traps or routes that this cycle's add. That deposit may then still be changing, by tenfold or more. What one reactant deposits otherwise is named at about that share, and etching is a net loss of the metal. Such rates assume an endless supply of gas. Self-limited growth needn't be saturated, since the cycle may clear the residues that stop a reactant by itself. A window is where growth is self-limited, the metal's share of the deposit is within 9 at.% of the film's, the precursor doesn't go on depositing with its residues, and no foreign solid is named. One is named only if it's favoured at the end of every dose (in unlimited growth, of the precursor's), among the elements and the incomplete set of compounds, nearly all binary, that were calculated. The face also has to hold over one atom a nm² of each of its foreign elements, even if only in whole ligands, so a solid may be favoured within a window too. Of several, the one that gains most for each of its atoms is named, though another may be more stable. Where the cycles swing, and no solid passes that test in all of them, one that passes it in over half of them is named. Wherever growth passed those tests as self-limited, up to five cycles were also run with the precursor's dose 100 times as long, and likewise with that of any co-reactant with Al or Zn. The precursor's part of a deposit is its metal, and that co-reactant's is all the rest. Unless that part was then under 4.5 atoms a nm², or under 7.5 times the usual growth, whole runs followed with the dose 10 and 100 times as long, and one that swings gives its mean. A rise from one length to the next is steep if each usual dose's length adds over 0.15 atoms a nm², and over a quarter of the usual growth. Growth doesn't count as self-limited where that part passes 45 atoms a nm² (80 for the precursor on a metal, with a co-reactant of Si or B, or with one of Al or Zn where the precursor alone deposits under 0.15) with or after a steep rise, even if it then levels off. Where the hundredfold dose gave under 45, but over 13.5 and over 22.5 times the usual growth, a dose 1,000 times as long was run too, which counts only if its own rise is steep. All those runs start from the clean face, which a longer dose can poison sooner, so a rise can be missed. The amounts are given up to 400 °C, and not for the further runs. All four functionals put every checked deposition from a halide, a carbonyl or RuO4 too far uphill, by about half of its enthalpy's mean size, so a lack of growth, or etching, may be false even where they agree.", "doubt": "The precursor's carbon has no sink in the model's main runs, so any that stays shuts the face, and limits the growth by assumption. A lack of deposition by the precursor alone, or a window's upper end, is therefore no sign that it's stable. In the other limit, if its carbon can also become graphite with no barrier, which may be too easy, the precursor alone first goes on depositing at 50 °C in rev-vdW-DF2. Only bare C atoms and chains become graphite, so any other fragments can jam the face, and delay that by over 100 K. Growth counts as self-limited at 425 to 475 °C in rev-vdW-DF2; 400 and 450 to 575 °C in r²SCAN+rVV10, though it's unlimited at a lower temperature. Only thresholds tell the two apart, so it may still rise in step with the dose. At 400 °C in r²SCAN+rVV10 the cycles don't settle, but swing, and their mean is given. Such swings need the model's uniform layer, and may not be real.", "rev-vdW-DF2": {"outcomes": {"50 to 175 °C": "unlimited growth", "200 to 400 °C": "unlimited growth, with solid C favoured", "425 to 475 °C": "self-limited growth", "500 °C": "growth; the deposit rises steeply with a longer dose of Cu(P(CH3)3)(acac), to several layers", "525 to 650 °C": "unlimited growth, with solid C favoured"}, "°C": [100, 150, 200, 250, 300, 350, 400], "Cu in a cycle": [30000, 77000, 76000, 18000, 1500, 200, 56], "Cu from the precursor alone, with no sink for its carbon": [19000, 2100, 0.0054, 0, 0.014, 0.017, 0], "Cu from the precursor alone, if its residues can form solids, and its carbon graphite, with no barrier": [19000, 2100, 0.0055, 0, 0.014, 0.017, 0], "where_the_layer_swings_from_cycle_to_cycle_so_that_the_last_ones'_mean_is_given": "425 °C", "C left in broken ligands by its first dose": [0.78, 3.4, 10, 17, 17, 14, 13]}, "r²SCAN+rVV10": {"outcomes": {"50 to 150 °C": "unlimited growth", "175 to 375 °C": "unlimited growth, with solid C favoured", "400 °C": "self-limited growth, with solid C favoured", "425 °C": "unlimited growth, with solid C favoured", "450 to 575 °C": "self-limited growth", "600 to 650 °C": "unlimited growth, with solid C favoured"}, "°C": [100, 150, 200, 250, 300, 350, 400], "Cu in a cycle": [30000, 71000, 59000, 24000, 9000, 620, 27], "Cu from the precursor alone, with no sink for its carbon": [2600, 13000, 0, 0, 0, 0.0063, 0.011], "Cu from the precursor alone, if its residues can form solids, and its carbon graphite, with no barrier": [2600, 13000, 0, 0, 0, 0.01, 0.021], "where_the_layer_swings_from_cycle_to_cycle_so_that_the_last_ones'_mean_is_given": "400 °C", "C left in broken ligands by its first dose": [4.6, 7.6, 13, 12, 17, 17, 16]}, "optB88-vdW": {"outcomes": {"50 to 225 °C": "unlimited growth", "250 to 650 °C": "unlimited growth, with solid C favoured"}, "°C": [100, 150, 200, 250, 300, 350, 400], "Cu in a cycle": [59000, 80000, 76000, 62000, 5800, 770, 160], "Cu from the precursor alone, with no sink for its carbon": [56000, 74000, 0.02, 0.01, 0.029, 0.029, 0], "the same if its residues can form solids": [56000, 74000, 0.025, 0.017, 0.029, 0.062, 0.11], "Cu from the precursor alone, if its residues can form solids, and its carbon graphite, with no barrier": [56000, 74000, 0.025, 0.017, 0.029, 0.062, 0.12], "C left in broken ligands by its first dose": [0.081, 0.45, 4.9, 16, 17, 15, 12]}, "RPBE": {"outcomes": {"50 to 650 °C": "no growth of Cu"}, "°C": [100, 150, 200, 250, 300, 350, 400], "Cu in a cycle": [0, 0, 0, 0, 0, 0, 0], "Cu from the precursor alone, with no sink for its carbon": [0, 0, 0, 0, 0, 0, 0], "Cu from the precursor alone, if its residues can form solids, and its carbon graphite, with no barrier": [0, 0, 0, 0, 0, 0, 0], "C left in broken ligands by its first dose": [0, 0, 0, 0, 0, 0, 0], "at_400_°C_where_the_cycles_give_no_growth": {"left_on_each_nm2": {}, "most_limiting_step": "Cu(P(CH3)3)(acac)* → Cu(P(CH3)3)* + acac*, in the dose and purge of Cu(P(CH3)3)(acac). Its barrier on the bare face is 0.37 eV. Made ten times faster both ways, it raises the growth a few cycles later from 5.8e-06 to 4.7e-05, the most of 27 tried that pile up no residue. Over the last 20 of 200 more cycles the mean growth is 4.7e-05 with that haste, and 5.8e-06 without."}}, "rev-vdW-DF2, if every adsorbate crowds every other": {"50 to 175 °C": "unlimited growth", "200 to 425 °C": "unlimited growth, with solid C favoured", "450 to 500 °C": "self-limited growth", "525 °C": "growth; the deposit rises steeply with a longer dose of Cu(P(CH3)3)(acac), to several layers", "550 to 650 °C": "unlimited growth, with solid C favoured"}}, "one_simulated_cycle": {"about": "Cycle 38 of rev-vdW-DF2's simulation at 50 °C, on each nm². Only the largest amounts are given.", "doses": [{"dose": "Cu(P(CH3)3)(acac)", "gases_given_off_less_taken_up": {"Cu(P(CH3)3)(acac)(g)": -2700, "P(CH3)3(g)": 2700, "Cu(acac)2(g)": 1400, "CO2(g)": 2.5, "H2(g)": 1.2, "Hacac(g)": 0.44, "HCOOH(g)": 0.15}, "left_after_its_purge": {"acac*": 1.6, "HCOO*": 0.74, "H*": 0.56, "P(CH3)3*": 0.12}}, {"dose": "HCOOH", "gases_given_off_less_taken_up": {"HCOOH(g)": -10, "H2(g)": 7.7, "CO2(g)": 7.4, "Hacac(g)": 1.6, "P(CH3)3(g)": 0.12}, "left_after_its_purge": {"HCOO*": 3.4, "H*": 1.0}}]}, "simulated_window_up_to_400_°C": {"rev-vdW-DF2": "none", "r²SCAN+rVV10": "none", "optB88-vdW": "none", "RPBE": "none", "agreement": "No functional has one.", "rev-vdW-DF2, if every adsorbate crowds every other": "none", "self-limited growth, without the window's other conditions": {"rev-vdW-DF2": "none", "r²SCAN+rVV10": "400 °C", "optB88-vdW": "none", "RPBE": "none"}}}